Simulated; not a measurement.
{"formula": "V3Cr2Au", "space_group": "P4/mmm", "property": "magnetocrystalline anisotropy and orbital moments", "method": {"name": "r²SCAN with spin–orbit coupling, in the projected form, by second variation, summed by tetrahedra", "program": "dft", "known_error": "On 20 ferromagnetic metals in our tests, given their measured structures and orders, it had the measured easy direction for 16 and the anisotropy constant within a factor of two for 10, but another order can reverse its sign. r²SCAN has no unique form for spins that can tilt. On 60 random magnets with small cells, in the DFT code but with smearing, older PAW data and coarser k-meshes, the spin–orbit part in its multicollinear form, which we trust less, differed from the projected form's by a median of 21%, and had the other sign for 6. In the projected form, second variation came within 10% of self-consistent runs for 56 of the 58 of those that had both."}, "notes": ["In the calculated order, spins are opposed in all of the Cr–V2 pairs at 2.53 Å and in all of the Cr–V1 pairs at 2.60 Å. An element's sites are numbered as they come in the structure. The real crystal's pattern can be another.", "With so heavy an element, second variation can be a third off a self-consistent result.", "The anisotropy is for 0 K, and includes the dipolar energy. We haven't tested the orbital moments against measurements.", "The remaining notes are on the crystal's structure and ground state.", "r²SCAN puts the magnetic metals Cr, Fe and Co too low in energy beside many of their compounds, so one that has been made can seem unstable, most of all where that element is among its competing phases.", "r²SCAN can give a metal moments that are too large, or that the real one lacks, and can choose the wrong order.", "r²SCAN's large moments on V made several metals' volumes over 5% too large in our tests."], "structure": {"cell": {"a": 3.039, "c": 9.038}, "sites": [["V", "1a", 0, 0, 0], ["V", "2g", 0, 0, 0.3088], ["Cr", "2h", 0.5, 0.5, 0.1612], ["Au", "1d", 0.5, 0.5, 0.5]], "relaxed_in": "r²SCAN", "starting_structure": "a calculated one from the Alexandria database"}, "values": {"anisotropy_constant_MJ_per_m3": -0.39, "anisotropy_energy_meV_per_magnetic_atom": -0.041, "easy_plane_at_right_angles_to": "c", "direction_is_clear_of_the_k_point_error": true, "field_that_turns_it_out_of_the_plane_T": 4.3, "spin_magnetisation_T": 0.23, "orbital_moments_μB": {"spins along c": {"V1": -0.019, "V2": -0.016, "Cr": -0.008, "Au": 0.004}, "spins along a": {"V1": -0.015, "V2": -0.007, "Cr": -0.008, "Au": 0.011}}}, "ground_state": {"method": "r²SCAN", "program": "dft", "energy_above_hull_meV_per_atom": 86, "magnetic_order": "ferrimagnetic"}, "notes_on_the_results": {"notes": ["Spin–orbit coupling is added to the collinear state by second variation. In r²SCAN the spin moments within atomic spheres are V1 1.29, V2 1.60, Cr −1.74, Au 0.11 μB. The magnetic atoms are taken to be those of V1, V2 and Cr.", "The spins lie in the plane at right angles to c. Along c they cost 0.041 meV per magnetic atom more, so K = −0.389 MJ/m³, to within about 0.100 from the k-points and how they are summed.", "In meV per magnetic atom, the energy along a less that along c is made of −0.0356 from spin–orbit coupling in second variation with smearing, −0.0043 from removing the smearing and −0.0006 from the dipolar fields between the atoms (without a sample's shape). Half the change in each element's spin–orbit energy is V +0.0421, Cr −0.0223, Au −0.0863. That splits what two elements cause together equally between them, and would add up to the first part if second order were exact. Here the shares add up to −0.0665, which is far from it, so they are at best a rough guide to which element causes the anisotropy.", "Orbital moments are means over a site's atoms, projected on orthogonalised (Löwdin) atomic orbitals, in second variation, and positive where parallel to the atom's spin.", "As a magnet it has no easy axis, and so no magnetic hardness.", "The dipolar part is summed over the spin density of the run without spin–orbit coupling. It leaves out each atom's field on itself, taking an atom to be all the points that lie nearest to it. With touching spheres as the atoms, it would be −0.0005 meV per magnetic atom, in place of −0.0006.", "In its projected form, r²SCAN sees the spin density only along the direction that is being tested, so a tilt of the spins away from that direction has no exchange field.", "By the DFT code's own check, second variation's spin–orbit part may be off even in sign, through terms of higher order in the coupling or too coarse a k-mesh.", "The finest k-mesh has 11,664 points. The directions' energies are summed on it by tetrahedra, which have no smearing but converge more slowly with the k-mesh. The density, the spin and orbital moments and the elements' shares have a Gaussian smearing of 0.1 eV. The PAW data and the cutoff, of 528 eV, are the defaults of the DFT code."]}, "run_times": {"this_property": ["r²SCAN single point (6 atoms, 432 k-points, spin-polarised): 35 s on 4 vCPUs (Intel Xeon).", "NumPy and SciPy, dipolar sum over the spin density: 6 s on 4 vCPUs (Intel Xeon).", "r²SCAN single point with force-theorem magnetic anisotropy, continued from the converged state, 2 runs (6 atoms, 432 k-points, spin-polarised): 4.2 min (3,456-point k-mesh for the non-self-consistent bands) and 6.6 min (11,664-point k-mesh for the non-self-consistent bands) on 4 vCPUs (Intel Xeon).", "Together these used 46 vCPU-minutes."]}}